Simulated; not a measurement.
{"formula": "V6RuIr5", "space_group": "Cmmm", "property": "magnetic ground state among collinear orders", "method": {"name": "r²SCAN", "program": "dft", "known_error": "On metals of V to Ni other than oxides and halides in our tests, it told rightly whether a magnet has a net moment or is an antiferromagnet in 82 of 96, made strong magnets' net moments 14% too large on average, and gave moments to 13 of 22 that have no magnetic order. Its competing phases and elements may have used any of our builds. Put on one zero, their energies agreed within 0.13 meV per atom in nine of ten, but about one magnetic run in fifty ended in another state."}, "notes": ["The moments are spins alone, and a site's is that within a sphere whose radius is about 0.4 of its atom's shortest bond.", "A label such as V1 counts that element's sites, in the structure's order.", "The values with spin–orbit coupling rest on a further run, with no atom moved and the spins started along c. All the others leave it out.", "Plain r²SCAN's moments in the antiferromagnetic metals that we tested were about right where the measured ones are large, but 1 to 2 μB too high where those are about 2 μB or less. Plain r²SCAN also gives moments, small or large, to many metals that have no magnetic order."], "caution": "Some of these results are doubtful; see the notes after them.", "structure": {"cell": {"a": 3.913, "b": 11.743, "c": 7.163}, "sites": [["V", "4k", 0, 0, 0.2464], ["V", "8n", 0, 0.3335, 0.2491], ["Ru", "2b", 0.5, 0, 0], ["Ir", "2c", 0.5, 0, 0.5], ["Ir", "4i", 0, 0.1671, 0], ["Ir", "4j", 0, 0.1665, 0.5]], "relaxed_in": "r²SCAN", "starting_structure": "a calculated one from the Alexandria database"}, "values": {"magnetic_order": "antiferromagnetic", "kind_of_order_is_decided_in_this_method": false, "net_moment_μB_per_formula_unit": 0.0, "site_moments_μB": {"V1": [0.84, -0.84], "V2": [0.61, -0.61]}, "with_spin_orbit": {"sizes_of_spin_moments_μB": {"V": {"from": 0.59, "to": 0.83}}}, "without_it_on_the_same_k_points": {"sizes_of_spin_moments_μB": {"V": {"from": 0.6, "to": 0.83}}}, "list_of_orders": [{"order": "the ground state's order (spins opposed in none of the V1–V2 pairs at 2.77 Å, all of the V2–V2 pairs at 2.78 Å, all of the V1–V1 pairs at 3.52 Å and all of the V2–V2 pairs at 3.59 Å)", "energy_meV_per_magnetic_atom": -0.3}, {"order": "spins opposed in none of the V1–V2 pairs at 2.77 Å, all of the V2–V2 pairs at 2.78 Å, none of the V1–V1 pairs at 3.52 Å and none of the V2–V2 pairs at 3.59 Å", "energy_meV_per_magnetic_atom": -0.3}, {"order": "parallel spins", "energy_meV_per_magnetic_atom": 0}, {"order": "spins opposed in all of the V1–V2 pairs at 2.77 Å, none of the V2–V2 pairs at 2.78 Å, all of the V1–V1 pairs at 3.52 Å and none of the V2–V2 pairs at 3.59 Å", "energy_meV_per_magnetic_atom": 7.4}]}, "ground_state": {"method": "r²SCAN", "program": "dft", "energy_above_hull_meV_per_atom": 64}, "notes_on_the_results": {"notes": ["By their coarse meshes of k-points, the list's energies can be several meV off.", "The magnetic order is undecided, since the lowest states are too close to rank with confidence. One of them has a net moment of 4.5 μB per formula unit, and the values are for another. Spins are opposed in all of the V2–V2 pairs at 2.77 Å and in all of the V1–V1 pairs at 3.53 Å. The spins form (011) layers 1.0 Å apart, three up and three down.", "This is the lowest state found from 34 collinear starts. The list's distances and energies, per V, are from rougher runs with fewer k-points, on the structure relaxed from parallel spins. With the two compared states relaxed and with the full k-points, this state lies 1.8 meV per V below parallel spins. The list leaves out further states, from +0.2 up."]}}